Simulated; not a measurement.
{"formula": "YBi2O4F", "space_group": "P4/mmm", "property": "orbital make-up of the electronic states", "method": {"name": "r²SCAN, with Löwdin's projections of the states", "program": "our DFT code", "known_error": "In our tests on 61 crystals, our DFT code and VASP agreed within 0.05 eV on a centre and 1 point on a share nine times in ten, but another choice of orbitals often changes a share by 10 to 60% of itself, and typically moves a centre by 0.1 eV, or by 0.3 for an early metal's d and 0.7 for a metal's p."}, "notes": ["Our DFT code projects the states on free atoms' orbitals, made orthogonal by Löwdin's method, and our own script averages over energy, so counts and shares are approximate.", "A shell's centre is the mean energy of the middle 80% of its filled states, over all its element's atoms, and its marks are the means around their 10% and 90% points. Its count includes its share of the bonds, so a formally empty shell has one too.", "What a shell has below the lowest energy that is counted, as in the 2s bands of N, O and F, is left out, so its count can be short.", "Energies are from the valence-band top, and states are counted down to −12 eV, or −17 for Bi 6s. A shell may have gaps between its marks, so its centre is a mean and needn't be a level. Weight in a distant band can pull a mark far out, and the centre too.", "The shares of the highest filled and the lowest empty state are means over any states that are degenerate with them. Those within 0.3 eV can differ, since a flatter band nearby can outweigh that state.", "The rest of the states lies in shells that aren't named, such as most elements' outer s, or in no orbital, as between the atoms. Most metals' empty p shells aren't projected on, so their neighbours' counts and shares take in part of that weight.", "The d shell of Y is wide enough to take in part of the neighbours' states, so its weight in the filled states can be too high.", "These states are calculated without spin–orbit coupling, which would split Bi 6p.", "The remaining notes are on the crystal's structure and ground state.", "The gap in r²SCAN is typically 20 to 30% too narrow, by our tests.", "With spin–orbit coupling a gap in r²SCAN is usually too narrow, so it needn't be nearer the real one than the gap without."], "structure": {"cell": {"a": 3.803, "c": 8.534}, "sites": [["Y", "1a", 0, 0, 0], ["Bi", "2h", 0.5, 0.5, 0.2951], ["O", "4i", 0, 0.5, 0.163], ["F", "1b", 0, 0, 0.5]], "relaxed_in": "r²SCAN", "starting_structure": "a calculated one from the Open Quantum Materials Database"}, "values": {"filled_shells": {"Y 4d": {"electrons_per_atom": 1.1, "centre_eV": -2.87, "lower_mark_eV": -4.7, "upper_mark_eV": -1.0}, "Bi 6s": {"electrons_per_atom": 1.7, "centre_eV": -8.09, "lower_mark_eV": -9.9, "upper_mark_eV": -1.2}, "Bi 6p": {"electrons_per_atom": 1.4, "centre_eV": -3.31, "lower_mark_eV": -4.7, "upper_mark_eV": -1.1}, "O 2p": {"electrons_per_atom": 5.0, "centre_eV": -2.26, "lower_mark_eV": -4.8, "upper_mark_eV": -0.7}, "F 2p": {"electrons_per_atom": 5.7, "centre_eV": -1.8, "lower_mark_eV": -2.7, "upper_mark_eV": -1.3}}, "shares_within_0.3_eV_of_the_valence_band_top_percent": {"O 2p": 75, "Bi 6s": 13, "Bi 6p": 7, "F 2p": 2, "Y 4d": 1, "the rest": 2}, "shares_within_0.3_eV_of_the_conduction_band_bottom_percent": {"Bi 6p": 67, "Bi 6s": 9, "Y 4d": 5, "O 2p": 4, "the rest": 15}, "shares_of_the_highest_filled_state_percent": {"O 2p": 73, "Bi 6s": 16, "Bi 6p": 7, "F 2p": 2, "Y 4d": 1, "the rest": 2}, "shares_of_the_lowest_empty_state_percent": {"Bi 6p": 70, "Bi 6s": 8, "Y 4d": 5, "the rest": 16}}, "ground_state": {"method": "r²SCAN", "program": "our DFT code", "energy_above_hull_meV_per_atom": 30, "magnetic_order": "none"}, "run_times": {"this_property": ["Our DFT code, r²SCAN single point with density of states (8 atoms, 147 k-points, 1,575-point k-mesh for the density of states): 6 s on 16 vCPUs (AMD EPYC)."]}}